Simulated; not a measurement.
{"formula": "MnFe3Nb8O24", "space_group": "P1", "property": "electric field gradients and quadrupole couplings", "method": {"name": "r²SCAN+U (U = 1.7 eV on Mn and 2.5 eV on Fe)", "program": "dft", "known_error": "In our tests on 74 crystals, none a known magnet or with a U, 83 quadrupole couplings lay typically 10% from the measured ones, but small ones can be far off, and in four salts with nearly degenerate d orbitals Fe's Mössbauer splittings were mostly 1.6 to 3 times too large."}, "notes": ["The gradients are for atoms at rest. Vzz is the tensor's principal value of largest size. A coupling is the size of eQVzz/h, for the isotope's tabulated quadrupole moment Q (Stone, IAEA, INDC(NDS)-0833, 2021). A site's number counts its element's sites in the structure's order.", "The gradients are those of the magnetic state, whose order, uneven filling of the orbitals or slight distortion can give a site a gradient or an asymmetry that the structure's symmetry forbids. Where it makes a site's atoms differ, the largest is given. An NQR line leaves out the hyperfine field of that order, which would split it.", "The remaining notes are on the crystal's structure and ground state.", "The crystal's structure is within 0.1 Å of space group P2.", "In our tests on oxides, the gap in r²SCAN with a U missed measured ones by 0.5 eV on average, and was about as often too wide as too narrow.", "r²SCAN+U can choose the wrong magnetic order, or give one to a crystal that really has none.", "With a U, an order of the d orbitals can distort a crystal far more than it really does."], "caution": "Some of these results are doubtful; see the notes after them.", "structure": {"cell": {"a": 5.055, "b": 5.764, "c": 14.359, "alpha": 89.84, "beta": 89.79, "gamma": 89.89}, "sites": [["Mn", "1a", 0, 0, 0], ["Fe", "1a", 0.495, 0.1617, 0.5007], ["Fe", "1a", 0.5007, 0.6569, 0.0009], ["Fe", "1a", 0.9952, 0.4944, 0.5006], ["Nb", "1a", 0.0001, 0.0082, 0.6602], ["Nb", "1a", 0.4968, 0.6458, 0.3396], ["Nb", "1a", 0.4978, 0.1427, 0.8377], ["Nb", "1a", 0.499, 0.1465, 0.1622], ["Nb", "1a", 0.5008, 0.645, 0.6604], ["Nb", "1a", 0.9968, 0.0116, 0.3401], ["Nb", "1a", 0.9977, 0.5111, 0.162], ["Nb", "1a", 0.9988, 0.5084, 0.8378], ["O", "1a", 0.146, 0.2167, 0.4193], ["O", "1a", 0.1525, 0.7084, 0.0811], ["O", "1a", 0.1715, 0.1991, 0.7544], ["O", "1a", 0.1725, 0.7013, 0.7434], ["O", "1a", 0.1745, 0.7282, 0.4025], ["O", "1a", 0.1787, 0.2278, 0.0987], ["O", "1a", 0.3186, 0.4244, 0.9013], ["O", "1a", 0.3245, 0.9559, 0.2562], ["O", "1a", 0.325, 0.4565, 0.2452], ["O", "1a", 0.3251, 0.9329, 0.596], ["O", "1a", 0.3441, 0.449, 0.5806], ["O", "1a", 0.3521, 0.9367, 0.9185], ["O", "1a", 0.6463, 0.4402, 0.4193], ["O", "1a", 0.6498, 0.9455, 0.0818], ["O", "1a", 0.6716, 0.452, 0.7539], ["O", "1a", 0.6721, 0.9516, 0.7431], ["O", "1a", 0.6744, 0.9295, 0.4023], ["O", "1a", 0.6757, 0.4325, 0.0972], ["O", "1a", 0.8181, 0.2238, 0.9003], ["O", "1a", 0.8244, 0.7026, 0.2559], ["O", "1a", 0.8255, 0.7221, 0.596], ["O", "1a", 0.8257, 0.203, 0.2446], ["O", "1a", 0.8441, 0.2063, 0.5804], ["O", "1a", 0.8441, 0.7078, 0.9176]], "relaxed_in": "r²SCAN+U (U = 1.7 eV on Mn and 2.5 eV on Fe)", "starting_structure": "a calculated one from the Materials Project"}, "values": {"sites": {"Mn": {"Vzz_1e21_V_per_m2": 0.95, "asymmetry": 0.86, "isotope": "55Mn", "quadrupole_coupling_size_MHz": 7.6, "highest_NQR_line_MHz": 2.06}, "Fe1": {"Vzz_1e21_V_per_m2": 19.2, "asymmetry": 0.21}, "Fe2": {"Vzz_1e21_V_per_m2": 19.4, "asymmetry": 0.24}, "Fe3": {"Vzz_1e21_V_per_m2": 19.2, "asymmetry": 0.22}, "Nb1": {"Vzz_1e21_V_per_m2": 7.3, "asymmetry": 0.32, "Vzz_axis": "at 47° to its shortest bond (to O)", "isotope": "93Nb", "quadrupole_coupling_size_MHz": 56.5, "highest_NQR_line_MHz": 9.34}, "Nb2": {"Vzz_1e21_V_per_m2": 6.75, "asymmetry": 0.16, "Vzz_axis": "at 38° to its shortest bond (to O)", "isotope": "93Nb", "quadrupole_coupling_size_MHz": 52.2, "highest_NQR_line_MHz": 8.68}, "Nb3": {"Vzz_1e21_V_per_m2": 6.55, "asymmetry": 0.05, "Vzz_axis": "at 36° to its shortest bond (to O)", "isotope": "93Nb", "quadrupole_coupling_size_MHz": 50.7, "highest_NQR_line_MHz": 8.44}, "Nb4": {"Vzz_1e21_V_per_m2": 7.14, "asymmetry": 0.17, "Vzz_axis": "at 42° to its shortest bond (to O)", "isotope": "93Nb", "quadrupole_coupling_size_MHz": 55.2, "highest_NQR_line_MHz": 9.18}, "Nb5": {"Vzz_1e21_V_per_m2": 7.27, "asymmetry": 0.36, "Vzz_axis": "at 46° to its shortest bond (to O)", "isotope": "93Nb", "quadrupole_coupling_size_MHz": 56.2, "highest_NQR_line_MHz": 9.27}, "Nb6": {"Vzz_1e21_V_per_m2": 6.95, "asymmetry": 0.13, "Vzz_axis": "at 37° to its shortest bond (to O)", "isotope": "93Nb", "quadrupole_coupling_size_MHz": 53.7, "highest_NQR_line_MHz": 8.95}, "Nb7": {"Vzz_1e21_V_per_m2": 7.28, "asymmetry": 0.41, "Vzz_axis": "at 45° to its shortest bond (to O)", "isotope": "93Nb", "quadrupole_coupling_size_MHz": 56.3, "highest_NQR_line_MHz": 9.26}, "Nb8": {"Vzz_1e21_V_per_m2": 7.11, "asymmetry": 0.3, "Vzz_axis": "at 44° to its shortest bond (to O)", "isotope": "93Nb", "quadrupole_coupling_size_MHz": 55.0, "highest_NQR_line_MHz": 9.1}, "O1": {"Vzz_1e21_V_per_m2": 1.6, "asymmetry": 0.81, "isotope": "17O", "quadrupole_coupling_size_MHz": 0.992, "highest_NQR_line_MHz": 0.271}, "O2": {"Vzz_1e21_V_per_m2": 1.6, "asymmetry": 0.48, "isotope": "17O", "quadrupole_coupling_size_MHz": 0.991, "highest_NQR_line_MHz": 0.286}, "O3": {"Vzz_1e21_V_per_m2": -3.09, "asymmetry": 0.63, "isotope": "17O", "quadrupole_coupling_size_MHz": 1.91, "highest_NQR_line_MHz": 0.538}, "O4": {"Vzz_1e21_V_per_m2": -3.27, "asymmetry": 0.62, "isotope": "17O", "quadrupole_coupling_size_MHz": 2.03, "highest_NQR_line_MHz": 0.57}, "O5": {"Vzz_1e21_V_per_m2": -2.51, "asymmetry": 0.86, "isotope": "17O", "quadrupole_coupling_size_MHz": 1.55, "highest_NQR_line_MHz": 0.42}, "O6": {"Vzz_1e21_V_per_m2": -2.77, "asymmetry": 0.73, "isotope": "17O", "quadrupole_coupling_size_MHz": 1.71, "highest_NQR_line_MHz": 0.474}, "O7": {"Vzz_1e21_V_per_m2": -2.4, "asymmetry": 0.88, "isotope": "17O", "quadrupole_coupling_size_MHz": 1.48, "highest_NQR_line_MHz": 0.4}, "O8": {"Vzz_1e21_V_per_m2": -3.08, "asymmetry": 0.6, "isotope": "17O", "quadrupole_coupling_size_MHz": 1.91, "highest_NQR_line_MHz": 0.539}, "O9": {"Vzz_1e21_V_per_m2": -3.2, "asymmetry": 0.61, "isotope": "17O", "quadrupole_coupling_size_MHz": 1.98, "highest_NQR_line_MHz": 0.558}, "O10": {"Vzz_1e21_V_per_m2": -2.92, "asymmetry": 0.92, "isotope": "17O", "quadrupole_coupling_size_MHz": 1.81, "highest_NQR_line_MHz": 0.485}, "O11": {"Vzz_1e21_V_per_m2": 1.6, "asymmetry": 0.44, "isotope": "17O", "quadrupole_coupling_size_MHz": 0.99, "highest_NQR_line_MHz": 0.287}, "O12": {"Vzz_1e21_V_per_m2": 1.66, "asymmetry": 0.7, "isotope": "17O", "quadrupole_coupling_size_MHz": 1.03, "highest_NQR_line_MHz": 0.286}, "O13": {"Vzz_1e21_V_per_m2": 1.64, "asymmetry": 0.73, "isotope": "17O", "quadrupole_coupling_size_MHz": 1.01, "highest_NQR_line_MHz": 0.28}, "O14": {"Vzz_1e21_V_per_m2": 1.55, "asymmetry": 0.59, "isotope": "17O", "quadrupole_coupling_size_MHz": 0.961, "highest_NQR_line_MHz": 0.272}, "O15": {"Vzz_1e21_V_per_m2": -3.13, "asymmetry": 0.57, "isotope": "17O", "quadrupole_coupling_size_MHz": 1.94, "highest_NQR_line_MHz": 0.55}, "O16": {"Vzz_1e21_V_per_m2": -3.31, "asymmetry": 0.59, "isotope": "17O", "quadrupole_coupling_size_MHz": 2.05, "highest_NQR_line_MHz": 0.579}, "O17": {"Vzz_1e21_V_per_m2": -2.43, "asymmetry": 0.91, "isotope": "17O", "quadrupole_coupling_size_MHz": 1.5, "highest_NQR_line_MHz": 0.403}, "O18": {"Vzz_1e21_V_per_m2": -2.8, "asymmetry": 0.91, "isotope": "17O", "quadrupole_coupling_size_MHz": 1.73, "highest_NQR_line_MHz": 0.464}, "O19": {"Vzz_1e21_V_per_m2": -2.61, "asymmetry": 0.73, "isotope": "17O", "quadrupole_coupling_size_MHz": 1.61, "highest_NQR_line_MHz": 0.447}, "O20": {"Vzz_1e21_V_per_m2": -3.12, "asymmetry": 0.58, "isotope": "17O", "quadrupole_coupling_size_MHz": 1.93, "highest_NQR_line_MHz": 0.548}, "O21": {"Vzz_1e21_V_per_m2": -2.99, "asymmetry": 0.86, "isotope": "17O", "quadrupole_coupling_size_MHz": 1.85, "highest_NQR_line_MHz": 0.502}, "O22": {"Vzz_1e21_V_per_m2": -3.29, "asymmetry": 0.63, "isotope": "17O", "quadrupole_coupling_size_MHz": 2.04, "highest_NQR_line_MHz": 0.572}, "O23": {"Vzz_1e21_V_per_m2": 1.65, "asymmetry": 0.42, "isotope": "17O", "quadrupole_coupling_size_MHz": 1.02, "highest_NQR_line_MHz": 0.296}, "O24": {"Vzz_1e21_V_per_m2": 1.55, "asymmetry": 0.57, "isotope": "17O", "quadrupole_coupling_size_MHz": 0.958, "highest_NQR_line_MHz": 0.272}}}, "ground_state": {"method": "r²SCAN+U", "program": "dft", "energy_above_hull_meV_per_atom": 0, "magnetic_order": "ferrimagnetic", "kind_of_order_is_decided_in_this_method": false}, "notes_on_the_results": {"notes": ["By Löwdin's projections, Nb1's d orbitals hold 3.03 electrons, and dxy + dx²−y² − (dxz + dyz)/2 − dz² is +0.04, with z along the axis of Vzz; Nb5's d orbitals hold 3.03 electrons, and dxy + dx²−y² − (dxz + dyz)/2 − dz² is +0.03, with z along the axis of Vzz; Nb7's d orbitals hold 3.03 electrons, and dxy + dx²−y² − (dxz + dyz)/2 − dz² is +0.03, with z along the axis of Vzz. These counts move charge from anions to cations, so they compare only between sites with like neighbours, and to about 0.03 electron. A positive imbalance makes Vzz more positive, but uneven p orbitals, which aren't counted, often outweigh it.", "Where the asymmetry is near 1, Vzz's sign and axis say little.", "The remaining notes are on the crystal's structure and ground state.", "The crystal's relaxation began in space group P2 with 36 atoms in the primitive cell, and didn't keep that symmetry.", "The magnetic order is undecided, since the lowest states are too close to rank with confidence.", "The gap depends on the order: in r²SCAN+U and on the same k-points, another state, with opposed spins and no net moment, has a gap that is 0.09 eV wider.", "The electrons with a U may settle in several states, and this is the lowest that a search found in this cell."]}, "run_times": {"this_property": ["r²SCAN+U single point with electric field gradients (36 atoms, 96 k-points, spin-polarised): 2.6 min on 16 vCPUs (AMD EPYC).", "r²SCAN+U single point (36 atoms, 96 k-points, spin-polarised): 2.8 min on 16 vCPUs (AMD EPYC).", "Together these used 86 vCPU-minutes."]}}